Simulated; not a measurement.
{"formula": "AgAuTeS3", "space_group": "P2_1/m", "property": "phonon spectrum", "method": {"name": "harmonic phonons by finite displacements in r²SCAN", "program": "The DFT code for the forces and phonopy 4.13 for the interpolation, with our own scripts for the force constants and sums", "known_error": "In our tests on crystals that r²SCAN makes metals without moments, the entropy at 298 K was typically 2% from the measured one and at worst 13% too low (13 crystals), the highest optical frequency at Γ, without any longitudinal shift, typically 4% and at worst 14% (14), and the zone's boundary wasn't tested."}, "notes": ["The force constants are from frozen waves at 8 distinct wavevectors, on a superlattice that is at least 8 Å across. The softest waves were calculated again with more k-points.", "The electrons are smeared by 0.15 eV, which weakens any anomaly that comes from the Fermi surface.", "On a superlattice under 10 Å across the displacements may be off by 5% or more, since it has few of the long waves on which they rest.", "The sums over the modes are given whether or not the crystal survives to each temperature, and leave out anharmonicity, thermal expansion and the electrons' part.", "The k-points can move a metal's low modes far: in our tests a denser mesh raised one by half in one metal, and made a large imaginary one real in another.", "An instability that the Fermi surface causes between the calculated wavevectors could be missed, as could a weak one to a uniform strain.", "The Debye temperature is that of a Debye spectrum with the same mean frequency, and can lie far from the usual one, which rests on the sound waves.", "The dispersion's lines are in the reciprocal axes of the conventional cell, and run from Γ up to the wave that doubles the primitive cell. A point with * is interpolated, which is least sure for the lowest branches, and can make a real mode imaginary. On a superlattice under 10 Å across, a low mode with * can be off by half or more, as one was in our test of HfVGe.", "Wavevectors q are in the reciprocal axes of the conventional cell.", "The values leave out spin–orbit coupling.", "The remaining notes are on the crystal's structure and ground state.", "The ground state's two gaps alone don't show whether spin–orbit coupling has inverted the bands.", "r²SCAN puts Cu's and Ag's filled d levels too high, so such a compound's gap is typically 0.6 to 1.1 eV too narrow, and can close."], "caution": "Some of these results are doubtful; see the notes after them.", "structure": {"cell": {"a": 4.466, "b": 7.578, "c": 8.287, "beta": 91.45}, "sites": [["Ag", "2e", 0.4898, 0.25, 0.6587], ["Au", "2a", 0, 0, 0], ["Te", "2e", 0.4426, 0.25, 0.3301], ["S", "2e", 0.2968, 0.25, 0.9411], ["S", "4f", 0.0979, 0.0067, 0.2849]], "relaxed_in": "r²SCAN", "starting_structure": "a calculated one, made by putting other elements into a structure from the Materials Project or the Crystallography Open Database and relaxing it with the learned potential PET-OMat"}, "values": {"has_imaginary_modes": false, "highest_frequency_cm-1": 341, "optical_frequencies_at_gamma_cm-1": [42, 48, 53, 54, 59, 72, 77, 80, 81, 85, 108, 110, 120, 148, 153, 162, 176, 190, 207, 214, 234, 264, 275, 289, 292, 296, 301, 310, 324, 328, 335, 336, 338], "frequencies_at_zone_boundary_cm-1": {"q = (0, 0, 1/2)": [24, 27, 39, 41, 50, 56, 60, 62, 67, 70, 77, 81, 87, 100, 113, 131, 141, 153, 155, 177, 191, 212, 213, 236, 267, 269, 281, 296, 300, 305, 311, 326, 328, 334, 334, 338], "q = (1/2, 0, 0)": [32, 34, 45, 47, 51, 53, 55, 57, 65, 74, 75, 76, 88, 110, 113, 119, 137, 148, 162, 167, 199, 213, 218, 235, 266, 268, 276, 288, 299, 303, 307, 331, 332, 333, 341, 341], "q = (0, 1/2, 0)": [34, 34, 42, 42, 51, 51, 57, 57, 72, 72, 77, 77, 95, 95, 109, 109, 154, 154, 173, 173, 202, 202, 223, 223, 271, 271, 290, 290, 309, 309, 314, 314, 325, 325, 341, 341], "q = (1/2, 0, 1/2)": [35, 37, 43, 49, 50, 50, 59, 64, 65, 65, 78, 82, 92, 104, 113, 127, 140, 143, 159, 165, 198, 214, 219, 238, 260, 266, 282, 290, 292, 303, 308, 331, 332, 332, 340, 341], "q = (1/2, 1/2, 1/2)": [37, 37, 49, 49, 51, 51, 65, 65, 69, 69, 83, 83, 84, 84, 115, 115, 151, 151, 156, 156, 208, 208, 225, 225, 266, 266, 290, 290, 308, 308, 316, 316, 327, 327, 339, 339], "q = (1/2, 1/2, 0)": [38, 38, 44, 44, 50, 50, 53, 53, 76, 76, 83, 83, 87, 87, 109, 109, 154, 154, 158, 158, 209, 209, 222, 222, 269, 269, 288, 288, 309, 309, 315, 315, 327, 327, 340, 340], "q = (0, 1/2, 1/2)": [42, 42, 43, 43, 50, 50, 62, 62, 72, 72, 82, 82, 89, 89, 113, 113, 148, 148, 173, 173, 201, 201, 226, 226, 269, 269, 293, 293, 309, 309, 316, 316, 324, 324, 340, 340]}, "dispersion_cm-1": {"(ζ, 0, 0)": {"ζ = 0": [0, 0, 0, 42, 48, 53, 54, 59, 72, 77, 80, 81, 85, 108, 110, 120, 148, 153, 161, 176, 190, 207, 214, 234, 264, 275, 289, 292, 296, 301, 310, 324, 328, 335, 336, 338], "ζ = 1/4*": [23, 31, 38, 46, 47, 54, 55, 59, 66, 77, 77, 79, 86, 109, 111, 119, 146, 148, 161, 170, 198, 205, 218, 234, 265, 270, 284, 292, 296, 302, 308, 328, 330, 334, 338, 340], "ζ = 1/2": [32, 34, 45, 47, 51, 53, 55, 57, 65, 74, 75, 76, 88, 110, 113, 119, 137, 148, 162, 167, 199, 213, 218, 235, 266, 268, 276, 288, 299, 303, 307, 331, 332, 333, 341, 341]}, "(0, ζ, 0)": {"ζ = 0": [0, 0, 0, 42, 48, 53, 54, 59, 72, 77, 80, 81, 85, 108, 110, 120, 148, 153, 161, 176, 190, 207, 214, 234, 264, 275, 289, 292, 296, 301, 310, 324, 328, 335, 336, 338], "ζ = 1/4*": [16, 23, 32, 43, 49, 51, 58, 59, 70, 75, 76, 81, 89, 107, 109, 111, 150, 156, 164, 178, 192, 211, 213, 231, 266, 274, 290, 291, 301, 304, 313, 322, 323, 333, 338, 340], "ζ = 1/2": [34, 34, 42, 42, 51, 51, 57, 57, 72, 72, 77, 77, 95, 95, 109, 109, 154, 154, 173, 173, 202, 202, 223, 223, 271, 271, 290, 290, 309, 309, 314, 314, 325, 325, 341, 341]}, "(0, 0, ζ)": {"ζ = 0": [0, 0, 0, 42, 48, 53, 54, 59, 72, 77, 80, 81, 85, 108, 110, 120, 148, 153, 161, 176, 190, 207, 214, 234, 264, 275, 289, 292, 296, 301, 310, 324, 328, 335, 336, 338], "ζ = 1/4*": [14, 17, 39, 43, 44, 55, 56, 59, 69, 70, 78, 82, 91, 104, 111, 123, 146, 153, 158, 176, 191, 209, 214, 235, 265, 271, 285, 296, 298, 302, 310, 325, 328, 335, 335, 338], "ζ = 1/2": [24, 27, 39, 41, 50, 56, 60, 62, 67, 70, 77, 81, 87, 100, 113, 131, 141, 153, 155, 177, 191, 212, 213, 236, 267, 269, 281, 296, 300, 305, 311, 326, 328, 334, 334, 338]}}, "density_of_states": {"bin_width_cm-1": 20, "percent_of_modes": [0, 5, 15, 10, 6, 6, 1, 7, 4, 2, 6, 3, 0, 6, 7, 8, 11, 2]}, "mean_frequency_cm-1": 174, "mean_frequency_by_element_cm-1": {"Ag": 72, "Au": 110, "Te": 115, "S": 249}, "debye_temperature_of_the_mean_frequency_K": 334, "widest_gap_cm-1": 22, "branch_groups": [{"branches": 16, "range_cm-1": [0, 131], "kinetic_energy_percent": {"Ag": 33, "Au": 31, "Te": 25, "S": 11}}, {"branches": 4, "range_cm-1": [137, 179], "kinetic_energy_percent": {"S": 49, "Te": 32, "Ag": 13}}, {"branches": 4, "range_cm-1": [190, 238], "kinetic_energy_percent": {"S": 90}}, {"branches": 12, "range_cm-1": [260, 341], "kinetic_energy_percent": {"S": 89}}], "zero_point_energy_meV_per_atom": 32.4, "vibrational_free_energy_meV_per_atom": {"50 K": 31, "100 K": 26, "200 K": 3, "298 K": -30, "600 K": -173, "1000 K": -422}, "vibrational_entropy_J_per_K_mol_atoms": {"50 K": 6.4, "100 K": 14.8, "200 K": 27.6, "298 K": 36.5, "600 K": 53.2, "1000 K": 65.8}, "isochoric_heat_capacity_J_per_K_mol_atoms": {"50 K": 9.0, "100 K": 15.3, "200 K": 21.2, "298 K": 23.1, "600 K": 24.5, "1000 K": 24.8}, "isochoric_specific_heat_at_298_K_J_per_g_K": 0.262, "mean_on_site_force_constant_N_per_m": {"Ag": 46, "Au": 218, "Te": 146, "S": 130}, "rms_displacement_along_one_axis_at_298_K_Å": {"Ag": 0.156, "Au": 0.101, "Te": 0.115, "S": 0.114}, "rms_displacement_along_one_axis_at_0_K_Å": {"Ag": 0.052, "Au": 0.034, "Te": 0.041, "S": 0.053}, "rms_displacement_by_axis_at_298_K_Å": {"Ag": {"a": 0.178, "b": 0.168, "c": 0.115}, "Au": {"a": 0.113, "b": 0.091, "c": 0.097}, "Te": {"a": 0.122, "b": 0.117, "c": 0.106}, "S": {"a": 0.13, "b": 0.105, "c": 0.104}}}, "ground_state": {"method": "r²SCAN", "program": "dft", "energy_above_hull_meV_per_atom": 18, "magnetic_order": "none"}, "notes_on_the_results": {"notes": ["The zone's boundary is listed only where a wave doubles the cell. The softest mode there has 45% of its kinetic energy on Au, 24% on Ag, 18% on S and 13% on Te, and moves the atoms mostly along a.", "It's calculated as a metal, without LO–TO splitting, so if the real crystal has a gap, the top of each band of modes may be too low."]}, "run_times": {"this_property": ["r²SCAN single point, 113 runs: from 18 s (12 atoms, 256 k-points) to 2.1 min (24 atoms, 288 k-points) on 16 vCPUs (AMD EPYC), summing to 97 min.", "phonopy, phonon spectrum and thermal properties from given force constants (12 atoms): 2 s on 4 vCPUs (Intel Xeon).", "phonopy, phonon density of states from given force constants (12 atoms): 1 s on 4 vCPUs (Intel Xeon).", "phonopy, phonon dispersion from given force constants (12 atoms): 1 s on 4 vCPUs (Intel Xeon).", "Together these used 26 vCPU-hours."]}}